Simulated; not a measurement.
{"fragment": "MoO2(acac)2", "formula": "MoC10H14O6", "covered_by": "CH3*, 9 in the cell, or 5.4 a nm²", "abbreviations": {"acac": "acetylacetonate, C5H7O2"}, "face": "Mo(321)", "about": "Part of a network of reactions for the thermal atomic layer deposition of Mo on itself. The slab was cut from the crystal at rev-vdW-DF2's lattice (a = 3.149 Å), and is 8.2 Å thick, with its lowest 45% of atoms held. It has narrow (110) terraces, between close-packed steps. In rev-vdW-DF2's tests of this slab with Cl, CO and an adatom, a finer k-mesh than the energies' moved an energy of adsorption by up to 0.02 eV (0.9%), a wider cell (where the site was the same) by 0.010 eV (0.5%), and more held layers by 0.007 eV (0.4%), where the percentages are of those energies' mean size.", "method": "Plane-wave PAW DFT in our DFT code. rev-vdW-DF2 made the structures and vibrations, from starts that learned potentials proposed, and r²SCAN+rVV10, optB88-vdW and RPBE are single points on those structures. optB88-vdW is close kin to rev-vdW-DF2, so their agreement shows little. RPBE has no dispersion, so it binds large fragments too weakly, to the slab and to each other. A star marks what is adsorbed. Energies are electronic, with no zero-point energy unless they say so. PET-MAD ran with D3 dispersion. The slab is Mo99, with its lowest 45 atoms held, in a cell of 1.67 nm² by 27.5 Å, with a dipole correction. Its k-mesh is 2×2 shifted for structures and 2×2 shifted for energies, which are extrapolated from a Gaussian smearing of 0.2 eV. Each energy had a search for lower electronic states. rev-vdW-DF2's also tested for a magnet, and the other methods have spin only where it found one. In a bond or a structure the slab's atoms are marked (s) and the layer's (l), and z is from the slab's highest atom under the layer alone. Atoms count as bonded within 1.22 times the sum of their covalent radii plus 0.1 Å, and hollows of different stacking aren't told apart. Wavenumbers are with the slab held still, so by the reduced mass the stretch of a bond to one of its atoms is too low, by up to about half where that atom is much the lighter. The layer is held still too, so the stretch of a heavy atom's bond to one of its light atoms can be several times too low. The layer's copies are spectators, and whatever the equation names is added to them. Every structure has that same count, which stay whole on the slab but are arranged anew, and its energy is taken against the layer alone, as its own search arranged it, which needn't be the lowest way. What is added can squeeze the spectators into the rest of a small cell, which can cost more than on a wide face at this coverage. Only a metal atom that is added, bare or in a complex, may bond to spectators, and not if one of its ligands is their like. Any other bond to one counts as another species, and so as another step. Whether such a layer would form, or last at a process's temperature, isn't tested here.", "the_layer_alone_in_rev-vdW-DF2": {"copies_by_their_bonds": {"C to 2 Mo": 5, "C to 3 Mo": 3, "C to 3 Mo; H to 1 Mo": 1}}, "known_errors": ["Against 9 binding energies of H, O and small molecules on Ru, Rh and Ir, derived from measurements, the mean absolute error was 0.33 eV (29% of the mean size) in rev-vdW-DF2, 0.49 (43%) in r²SCAN+rVV10, 0.33 (29%) in optB88-vdW and 0.29 (25%) in RPBE. In rev-vdW-DF2, all of them were too strong. RPBE's error is mostly that of NH₃ and two alkanes, which it binds too weakly or not at all. In rev-vdW-DF2, 7 differences between them of over 0.2 eV (0.61 on average) were 25% off, and 100% had the right sign. So rev-vdW-DF2 missed our pass mark (0.2 eV and 25%, with differences under 50% off and 85% right in sign). Trends between faces are barely tested. No measured case had a halogen, a precursor or a large ligand, or was on Mo or a compound.", "In all 26 whole reactions that were checked against tabulated enthalpies (of metal halides, carbonyls and RuO₄), all four methods put the way from the gaseous precursor to the film too far uphill, by a mean 1.6 to 1.9 eV a molecule (47% to 57% of the mean size). Their spread doesn't show this error, and how it's shared among the steps is unknown.", "That check is of clean faces. Among spectators only two values were checked, water's binding among O on Ru and CO's barrier to burning among O on Rh (with 0.44 of a layer, against the measured 0.5), and the mean absolute error was 0.18 eV (20% of the mean size) in rev-vdW-DF2, 0.33 (37%) in r²SCAN+rVV10, 0.18 (21%) in optB88-vdW and 0.27 (30%) in RPBE. These are too few for a pass.", "A lower arrangement may exist. A fragment that is no step's reactant has seldom had such a start.", "Of 161 random states and tops on covered faces, a search twice as long from another seed found one lower by over 0.1 eV for 29 (18%), by 1.12 eV at most, and only a higher one for 25. It found one for 1 of the 2 that had none.", "In 14 random cases with no spin in the narrower cells, VASP's r²SCAN+rVV10 gave the saddles' heights over their two ends within 0.008 eV of this program's on average (1.0% of their mean size), and 0.04 eV at worst."], "search": "The learned potential PET-MAD relaxed 56 starts, and then 32 changes to the lowest. The starts brought the free molecule down onto the layer or into a hole in it, or took its poses from the clean face, so a lower form may lie behind a barrier. One more had DFT's state on the clean face, held while the spectators settled. Another learned potential relaxed the lowest again. DFT relaxed 6 of the proposed structures. The given state is from one that was taken from the path of a step.", "reaction": "MoO2(acac)2(g) → MoO2(acac)2*", "its_energy_eV": {"covered": {"rev-vdW-DF2": -4.81, "r²SCAN+rVV10": -5.49, "optB88-vdW": -4.83, "RPBE": -0.05, "range": "5.44 eV, 143% of their mean size (0.68 eV without RPBE)", "signs": "agree"}, "clean": {"rev-vdW-DF2": -7.17, "r²SCAN+rVV10": -8.0, "optB88-vdW": -6.97, "RPBE": -3.54}}, "rise_from_the_clean_face_eV": {"rev-vdW-DF2": 2.36, "r²SCAN+rVV10": 2.52, "optB88-vdW": 2.14, "RPBE": 3.49, "range": "1.35 eV, 51% of their mean size (0.38 eV without RPBE)", "signs": "agree"}, "entrance": "PET-MAD pressed the molecule through the layer onto the slab and lifted it off in several ways, and DFT relaxed only the highest point of the lowest one or two, with the height of its centre held and springs that keep its bonds from stretching far, which can raise it. A point whose layer then moved by over 0.8 Å is passed over, so the easiest way in may be lower. It lay 3.8 Å from the slab, and at -0.49 eV against the free molecule in rev-vdW-DF2. So no clear barrier over the gas was seen, but the potential may hide one further in.", "in_rev-vdW-DF2": {"bonded": "Mo to 6 Mo; O to 2 Mo (×3); C to 1 Mo (×2); C to 3 Mo; H to 1 Mo; O to 3 Mo", "bonded_on_the_clean_face": "Mo to 6 Mo; O to 2 Mo (×3); C to 1 Mo; C to 3 Mo; H to 1 Mo; C to 2 Mo; O to 3 Mo", "bonds_to_the_slab_Å": {"Mo1–Mo(s)": [2.63, 2.72, 2.73, 3.0, 3.01, 3.13], "O15–Mo(s)": [2.15, 2.22], "C20–Mo(s)": [2.27], "C22–Mo(s)": [2.43, 2.54, 2.55], "H23–Mo(s)": [2.04], "C24–Mo(s)": [2.27], "O29–Mo(s)": [2.03, 2.12], "O30–Mo(s)": [2.0, 2.01], "O31–Mo(s)": [2.03, 2.15, 2.24]}, "own_bonds_Å": {"C2–C6": 1.5, "Mo1–O7": 2.18, "C6–O7": 1.27, "C6–C8": 1.42, "C8–C10": 1.39, "C10–C11": 1.5, "C10–O15": 1.32, "C16–C20": 1.52, "Mo1–O21": 1.99, "C20–O21": 1.37, "C20–C22": 1.53, "C22–C24": 1.55, "C24–C25": 1.52, "C24–O29": 1.39, "Mo1–O30": 2.09, "Mo1–O31": 2.11}, "bader_charge_e": -3.36, "bader_charges_e": {"Mo1": 1.24, "C2": -0.0, "C6": 0.83, "O7": -1.15, "C8": -0.03, "C10": 0.64, "C11": 0.02, "O15": -1.18, "C16": 0.02, "C20": 0.37, "O21": -1.06, "C22": -0.36, "C24": 0.33, "C25": 0.02, "O29": -1.07, "O30": -1.03, "O31": -1.11}, "work_function_eV": {"the_layer_alone": 3.74, "with_it": 3.62}, "wavenumbers_cm-1": "55 76 99 109 117 118 133 140 144 159 166 169 184 188 198 203 217 247 263 269 274 303 319 328 347 359 366 367 386 396 436 447 467 485 512 518 541 542 551 599 607 636 641 735 759 795 908 910 924 934 968 980 993 998 1005 1007 1008 1059 1089 1098 1156 1170 1224 1282 1320 1331 1336 1340 1346 1389 1402 1416 1419 1422 1431 1434 1449 1471 1545 2563 2785 2919 2929 2933 2959 2997 3015 3021 3031 3045 3053 3055 3097", "to_the_nearest_spectators_Å": ["H27–H(l) 1.95", "H17–H(l) 1.97", "H14–H(l) 2.03"], "structure_Å": "Mo1 0.00 0.00 0.76; C2 0.15 0.23 4.71; H3 -0.01 1.32 4.81; H4 -0.81 -0.20 4.36; H5 0.41 -0.20 5.69; C6 1.16 -0.04 3.64; O7 1.06 0.61 2.56; C8 2.20 -0.99 3.89; H9 2.24 -1.39 4.90; C10 3.22 -1.39 3.04; C11 4.33 -2.22 3.60; H12 4.24 -2.32 4.69; H13 4.33 -3.22 3.15; H14 5.31 -1.76 3.37; O15 3.27 -1.11 1.75; C16 -3.58 0.63 2.46; H17 -3.03 1.49 2.86; H18 -3.83 -0.03 3.31; H19 -4.54 0.97 2.03; C20 -2.71 -0.11 1.45; O21 -1.50 -0.38 2.01; C22 -3.38 -1.30 0.75; H23 -4.48 -1.16 0.98; C24 -3.12 -2.66 1.44; C25 -3.60 -2.68 2.88; H26 -4.66 -2.41 2.99; H27 -3.44 -3.66 3.34; H28 -2.99 -1.96 3.46; O29 -1.85 -3.22 1.43; O30 0.56 -1.92 1.37; O31 1.26 1.58 0.15; Mo(s) 1.90 0.40 -1.53; Mo(s) -0.55 -0.97 -1.62; Mo(s) -2.56 0.63 -0.69; Mo(s) -0.36 2.10 -0.95; Mo(s) -0.42 -3.01 0.00; Mo(s) 2.01 -1.67 0.01; Mo(s) 4.49 -0.47 0.09; Mo(s) -2.96 -2.32 -1.55; Mo(s) -5.02 -0.62 -0.92; Mo(s) -2.90 -4.43 0.04; Mo(s) 2.05 3.44 -0.80; H(l) -4.44 -5.15 2.60; H(l) -3.64 3.34 2.60; H(l) 6.03 -0.07 2.50"}, "notes": ["MoO2(acac)2* is bound differently on the clean face (Mo to 6 Mo; O to 2 Mo (×3); C to 1 Mo; C to 3 Mo; H to 1 Mo; C to 2 Mo; O to 3 Mo), so the two faces' values are of unlike states."], "doubts": ["Some of these results are doubtful; see the notes after them."], "notes_on_the_results": {"doubts": ["In rev-vdW-DF2 1 of 5 starts of MoO2(acac)2* on the clean face didn't stay as they were. The lowest of those became MoO(acac)2* + O*, 1.25 eV above the given state, which may be short-lived."]}, "run_times": ["a search for a fragment's layers with the learned potential PET-MAD (207 atoms): 4,960 s on 16 vCPUs (AMD EPYC).", "anneals by molecular dynamics, and relaxations with a learned potential, and not DFT (135 atoms): 32 s on one shared H100.", "relaxations with a learned potential, and not DFT, 2 runs (135 to 166 atoms): 1 to 5 s each on one shared H100.", "rev-vdW-DF2 relaxation of a slab in our DFT code, 11 runs (135 to 166 atoms): 162 to 2,324 s each on 16 vCPUs (AMD EPYC, Intel Xeon).", "rev-vdW-DF2 single point on a slab in our DFT code, with a search for lower electronic states, 7 runs (135 to 166 atoms): 81 to 2,528 s each on 16 vCPUs (AMD EPYC, Intel Xeon).", "a search for a fragment's poses with the learned potential PET-MAD (130 atoms): 2,681 s on 16 vCPUs (Intel Xeon).", "a search for a fragment's poses among spectators with the learned potential PET-MAD (166 atoms): 2,502 s on 16 vCPUs (AMD EPYC).", "a search for spectators' places around a held fragment with the learned potential PET-MAD (166 atoms): 449 s on 16 vCPUs (Intel Xeon).", "r²SCAN+rVV10 single point on a slab in our DFT code, with a search for lower electronic states, 4 runs (135 to 166 atoms): 344 to 472 s each on 16 vCPUs (AMD EPYC, Intel Xeon).", "optB88-vdW single point on a slab in our DFT code, with a search for lower electronic states, 4 runs (135 to 166 atoms): 90 to 232 s each on 16 vCPUs (AMD EPYC, Intel Xeon).", "RPBE single point on a slab in our DFT code, with a search for lower electronic states, 4 runs (135 to 166 atoms): 69 to 120 s each on 16 vCPUs (AMD EPYC, Intel Xeon).", "rev-vdW-DF2 force constants of an adsorbate by finite differences in our DFT code, 6 runs (166 atoms): 1,879 to 2,425 s each on 16 vCPUs (Intel Xeon).", "rev-vdW-DF2 relaxation with a molecule's height held in our DFT code, with the learned potential PET-MAD choosing the steps, 2 runs (166 atoms): 1,035 to 1,277 s each on 16 vCPUs (Intel Xeon)."]}